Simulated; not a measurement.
{"formula": "Mn2NiIn", "space_group": "F-43m", "property": "orbital make-up of the electronic states", "method": {"name": "r²SCAN, with Löwdin's projections of the states", "program": "our DFT code", "known_error": "In our tests on 61 crystals, our DFT code and VASP agreed within 0.05 eV on a centre and 1 point on a share nine times in ten, but another choice of orbitals often changes a share by 10 to 60% of itself, and typically moves a centre by 0.1 eV, or by 0.3 for an early metal's d and 0.7 for a metal's p."}, "notes": ["Our DFT code projects the states on free atoms' orbitals, made orthogonal by Löwdin's method, and our own script averages over energy, so counts and shares are approximate.", "A shell's centre is the mean energy of the middle 80% of its filled states, over all its element's atoms, and its marks are the means around their 10% and 90% points. Its count includes its share of the bonds, so a formally empty shell has one too.", "Energies are from the Fermi level, and states are counted down to −12 eV, or −17 for In 5s and In 5p. A shell may have gaps between its marks, so its centre is a mean and needn't be a level. Weight in a distant band can pull a mark far out, and the centre too.", "Densities of states are of both spins, and are converged to about 5%, except beside narrow peaks and in dips. Those at the Fermi level are averaged over about 0.1 eV, so beside a steep edge they take in its tail.", "The rest of the states lies in shells that aren't named, such as most elements' outer s, or in no orbital, as between the atoms. Most metals' empty p shells aren't projected on, so their neighbours' counts and shares take in part of that weight.", "These states are calculated without spin–orbit coupling, which would split In 5p.", "The remaining notes are on the crystal's structure and ground state.", "r²SCAN can give a metal moments that are too large, or that the real one lacks, and can choose the wrong order.", "r²SCAN's large moments on Mn made several metals' volumes over 5% too large in our tests."], "values": {"filled_shells": {"Mn 3d": {"electrons_per_atom": 5.6, "centre_eV": -3.4, "lower_mark_eV": -4.5, "upper_mark_eV": -1.3}, "Ni 3d": {"electrons_per_atom": 8.9, "centre_eV": -1.75, "lower_mark_eV": -3.1, "upper_mark_eV": -0.9}, "In 5s": {"electrons_per_atom": 1.3, "centre_eV": -6.71, "lower_mark_eV": -8.7, "upper_mark_eV": -2.4}, "In 5p": {"electrons_per_atom": 3.0, "centre_eV": -3.36, "lower_mark_eV": -6.1, "upper_mark_eV": -0.7}}, "states_at_the_fermi_level_per_eV_per_atom": 0.46, "mean_states_per_eV_per_atom_in_ranges_from_the_fermi_level": {"−1.5 to 0 eV": 0.75, "−0.3 to 0 eV": 0.51, "0 to 0.3 eV": 0.51, "0 to 1.5 eV": 0.76}, "shares_at_the_fermi_level_percent": {"Mn 3d": 46, "Ni 3d": 24, "In 5p": 17, "In 5s": 2, "the rest": 11}, "states_at_the_fermi_level_per_eV_per_atom_of_its_element": {"Mn 3d": 0.43, "Ni 3d": 0.45, "In 5s": 0.034, "In 5p": 0.32}}, "structure": {"cell": {"a": 6.2}, "sites": [["Mn", "4a", 0, 0, 0], ["Mn", "4c", 0.25, 0.25, 0.25], ["Ni", "4b", 0.5, 0.5, 0.5], ["In", "4d", 0.75, 0.75, 0.75]], "relaxed_in": "r²SCAN", "starting_structure": "a calculated one from the Alexandria database"}, "ground_state": {"method": "r²SCAN", "program": "our DFT code", "energy_above_hull_meV_per_atom": 70, "magnetic_order": "ferrimagnetic"}, "notes_on_the_results": {"notes": ["Within 1.5 eV of the Fermi level the density of states, per eV and atom and averaged over about 0.1 eV, is highest (2.64) at the lower end of that range. Within 1.5 eV of the Fermi level it is lowest (0.46) at +0.65 eV."]}, "run_times": {"this_property": ["Our DFT code, r²SCAN single point with density of states (4 atoms, 10×10×10 k-mesh, 18×18×18 k-mesh for the density of states, spin-polarised): 62 s on 4 vCPUs (Intel Xeon)."]}}